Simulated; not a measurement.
{"formula": "YScRuIn", "space_group": "P4mm", "property": "relaxed structure and formation energy", "method": {"name": "r²SCAN", "program": "dft", "known_error": "On alloys and other crystals with few anions or none in our tests, it missed measured formation enthalpies by 0.05 eV per atom and volumes by 1.5% on average. Its competing phases and elements may have used any of our builds. Put on one zero, their energies agreed within 0.13 meV per atom in nine of ten, but about one magnetic run in fifty ended in another state."}, "notes": ["A learned potential took the relaxation's first steps, and DFT finished it. No distortion of lower symmetry was looked for, except any that an order of spins or orbitals brings, so the crystal may be unstable against one.", "The hull is built from a list of measured and predicted phases of these elements, in the same method. Most of those were relaxed by a learned potential and then loosely by DFT, which in a few left the potential's cell as it was.", "In our tests the cohesive energies of 22 transition metals missed by 0.4 eV per atom on average, and a compound carries its elements' errors in proportion.", "The states at the Fermi level are averaged over about 0.1 eV.", "Our list of phases has no other structure of this formula, so none was compared."], "values": {"formation_energy_eV_per_atom": -0.584, "energy_above_hull_meV_per_atom": 20, "cohesive_energy_eV_per_atom": 4.8, "band_gap_eV": 0.0, "states_at_fermi_level_per_eV_per_atom": 0.39, "unenhanced_sommerfeld_coefficient_mJ_per_K2_per_mol_of_atoms": 0.91, "density_g_per_cm3": 6.84, "volume_Å3_per_atom": 21.21, "magnetic_order": "none", "dimensions_of_bonding": 3, "is_polar": true, "nearest_neighbours_Å": {"Sc–Ru": 2.77, "Y–Ru": 2.97, "Sc–In": 3.09}, "neighbours": {"Y": "4 Ru at 2.97 Å, 1 Sc at 3.14 Å, 4 In at 3.32 Å and 4 Y at 3.39 Å", "Sc": "4 Ru at 2.77 Å, 4 In at 3.09 Å, 1 Y at 3.14 Å and 4 Sc at 3.39 Å", "Ru": "4 Sc at 2.77 Å, 4 Y at 2.97 Å and 1 In at 3.34 Å", "In": "4 Sc at 3.09 Å, 4 Y at 3.32 Å, 1 Ru at 3.34 Å and 4 In at 3.39 Å"}, "shortest_distances_of_other_pairs_Å": {"Ru–Ru": 3.39}, "lowest_mixture_of_other_formulas": [{"formula": "Sc6Ru5In", "space_group": "Immm", "share_of_atoms": 0.4, "formation_energy_eV_per_atom": -0.605, "structure_is_from": "Alexandria"}, {"formula": "Y16Ru5In14", "space_group": "P2/m", "share_of_atoms": 0.35, "formation_energy_eV_per_atom": -0.598, "structure_is_by_analogy": true}, {"formula": "Y3In2", "space_group": "I4/mcm", "share_of_atoms": 0.15, "formation_energy_eV_per_atom": -0.592, "structure_is_by_analogy": true}, {"formula": "Sc3Ru2In", "space_group": "P4/mmm", "share_of_atoms": 0.1, "formation_energy_eV_per_atom": -0.643, "structure_is_from": "OQMD"}], "energy_above_that_mixture_meV_per_atom": 20}, "structure": {"cell": {"a": 3.386, "c": 7.402}, "sites": [["Y", "1a", 0, 0, 0], ["Sc", "1a", 0, 0, 0.4248], ["Ru", "1b", 0.5, 0.5, 0.2377], ["In", "1b", 0.5, 0.5, 0.6886]], "relaxed_in": "r²SCAN", "before_relaxation": {"source": "a calculated one from the Alexandria database", "space_group": "P4mm", "cell": {"a": 3.384, "c": 7.49}, "sites": [["Y", "1a", 0, 0, 0], ["Sc", "1a", 0, 0, 0.426], ["Ru", "1b", 0.5, 0.5, 0.2381], ["In", "1b", 0.5, 0.5, 0.6912]]}}, "notes_on_the_results": {"notes": ["The formation energy is relative to hcp Y (ferromagnetic in r²SCAN, unlike the real metal; the moments lower that metal by about 40 meV per Y atom), hcp Sc (ferromagnetic in r²SCAN, unlike the real metal; the moments lower that metal by about 40 meV per Sc atom), hcp Ru and tetragonal In.", "No lower state came from starting with parallel or opposed spins."]}, "run_times": {"relaxation_and_ground_state": ["The learned potential PET-MAD, first guess at the structure, which DFT may not use (4 atoms): 13 s on 4 vCPUs (AMD EPYC).", "r²SCAN single point, 11 runs: from 8 s (4 atoms, 384 k-points, light settings) to 24 s (8 atoms, 256 k-points, spin-polarised, light settings) on 4 vCPUs (AMD EPYC), summing to 2.5 min.", "r²SCAN relaxation (4 atoms, 432 k-points, 6 steps): 17 s on 4 vCPUs (AMD EPYC).", "r²SCAN relaxation (4 atoms, 2,352 k-points, 6 steps): 22 s on 16 vCPUs (AMD EPYC).", "r²SCAN single point with band energies (4 atoms, 512 k-points, bands at 228 k-points): 18 s on 4 vCPUs (AMD EPYC).", "Together these used 19 vCPU-minutes."]}}